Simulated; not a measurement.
{"formula": "EuF2", "space_group": "Fm-3m", "property": "band gap and magnetic moments under pressure", "method": {"name": "r²SCAN, from cells of slightly less and more volume with the shape and atoms relaxed, at 0 K", "program": "dft", "known_error": "In our tests of r²SCAN on nine mostly stiff crystals without moments, the gap's dE/d ln V was on average 1.0 eV from the measured one and its dE/dP 7 meV per GPa, though a soft crystal's error per GPa can be many times that, and those tests say nothing of a magnet's slopes."}, "notes": ["The remaining notes are on the crystal's structure and ground state.", "r²SCAN can make the volume of a compound of divalent Eu 5% too small.", "Going by its formulas, the lowest mixture of competing phases holds more trivalent Eu than the crystal does. r²SCAN binds that ion too weakly, and so puts the crystal too low against that mixture, by up to about 60 meV per atom.", "r²SCAN puts europium's filled 4f states too high, so the real gap may be much wider than r²SCAN's.", "r²SCAN can choose the wrong magnetic order, or give one to a crystal that really has none."], "caution": "Some of these results are doubtful; see the notes after them.", "structure": {"cell": {"a": 5.807}, "sites": [["Eu", "4a", 0, 0, 0], ["F", "8c", 0.25, 0.25, 0.25]], "relaxed_in": "r²SCAN", "starting_structure": "a measured one from the Crystallography Open Database"}, "values": {"gap_slope_with_pressure_meV_per_GPa": 4.7, "gap_slope_with_log_volume_eV": -0.36, "least_direct_gap_slope_with_log_volume_eV": -0.51, "log_moment_slope_with_log_volume": 0.01, "hydrostatic_bulk_modulus_GPa": 76.8}, "measured": ["Measured: bulk modulus 64.4 GPa (fluorite, 300 K, adiabatic, ultrasonic pulse)."], "ground_state": {"method": "r²SCAN", "program": "dft", "energy_above_hull_meV_per_atom": 0, "band_gap_eV": 0.05, "magnetic_order": "ferromagnetic", "kind_of_order_is_decided_in_this_method": false}, "notes_on_the_results": {"notes": ["With 1% less and more volume (steps of 0.01 in ln V), and the shape and atoms relaxed, in the same magnetic order, the pressure changes by +0.79 and −0.75 GPa, which is a bulk modulus of 76.8 GPa.", "The r²SCAN gap changes by +4 meV when squeezed and by −3 meV when stretched, so dE/d ln V is −0.36 eV and dE/dP is 4.7 meV per GPa.", "The least direct gap changes by +5 meV when squeezed and by −5 meV when stretched, so its dE/d ln V is −0.51 eV and its dE/dP is 6.6 meV per GPa.", "The integral of the spin density's size, which is 2.35 μB per atom, changes by −0.01% when squeezed and by +0.01% when stretched, so d ln m/d ln V is 0.01. The net moment doesn't change.", "A slope of under 1 eV in the volume is within the method's error, so even its sign is unsure.", "The remaining notes are on the crystal's structure and ground state.", "The magnetic order is undecided, since the lowest states are too close to rank with confidence.", "The gap depends on the order: in r²SCAN and on the same k-points, another state, with opposed spins and no net moment, has a gap of 0.30 eV."]}, "run_times": {"this_property": ["r²SCAN relaxation in a fixed cell, 3 runs (3 atoms, 16×16×16 k-mesh, spin-polarised, 1 step): 6 s each on 16 vCPUs (AMD EPYC), summing to 18 s.", "r²SCAN single point with band energies, 2 runs (3 atoms, 16×16×16 k-mesh, bands at 145 k-points, spin-polarised): 11 to 12 s each on 4 vCPUs (AMD EPYC).", "Together these used 6.3 vCPU-minutes."]}}